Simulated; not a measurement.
{"formula": "BaMn2(PO4)2", "space_group": "C2", "property": "band gap", "method": {"name": "HSE06, without phonons or spin–orbit coupling", "program": "dft"}, "notes": ["The least direct gap is taken within one spin.", "Excitations within a partly filled d shell can absorb light far below this gap.", "Coordinates of k are in the reciprocal axes of the conventional cell.", "The remaining notes are on the crystal's structure and ground state.", "r²SCAN+U can choose the wrong magnetic order, or give one to a crystal that really has none."], "caution": "The crystal's structure or ground state is in some doubt; see the notes after the results.", "structure": {"cell": {"a": 9.191, "b": 5.163, "c": 25.044, "beta": 90.12}, "sites": [["Ba", "2a", 0, 0, 0], ["Ba", "4c", -0.0097, 0.9151, 0.666], ["Mn", "4c", 0.1214, 0.4799, 0.1136], ["Mn", "4c", 0.2041, 0.389, 0.4468], ["Mn", "4c", 0.1838, 0.3773, 0.7778], ["P", "4c", 0.1523, 0.4351, 0.2477], ["P", "4c", 0.1365, 0.4436, 0.5797], ["P", "4c", 0.1788, 0.4538, 0.9114], ["O", "4c", 0.0218, 0.5172, 0.4067], ["O", "4c", 0.004, 0.5025, 0.7347], ["O", "4c", 0.051, 0.553, 0.9455], ["O", "4c", 0.1146, 0.4451, 0.8543], ["O", "4c", 0.1677, 0.14, 0.2504], ["O", "4c", 0.1501, 0.1488, 0.5849], ["O", "4c", 0.1842, 0.124, 0.0847], ["O", "4c", 0.1786, 0.5385, 0.523], ["O", "4c", 0.1854, 0.5416, 0.1911], ["O", "4c", 0.222, 0.1809, 0.9311], ["O", "4c", 0.2599, 0.5825, 0.2841], ["O", "4c", 0.2613, 0.0965, 0.3828]], "relaxed_in": "r²SCAN+U (U = 1.7 eV on Mn)", "starting_structure": "a calculated one from the Open Quantum Materials Database"}, "values": {"band_gap_eV": 4.59, "gap_type": "between opposite spins", "valence_top_at": "zone-boundary point k = (0, 0, 0.5)", "conduction_bottom_at": "Γ", "least_direct_gap_eV": 4.61, "least_direct_gap_at": "Γ", "sizes_of_the_largest_moments_within_atomic_spheres_μB": {"Mn": 4.14}}, "ground_state": {"method": "r²SCAN+U", "program": "dft", "energy_above_hull_meV_per_atom": 8, "band_gap_eV": 3.54, "magnetic_order": "ferrimagnetic"}, "notes_on_the_results": {"notes": ["The valence top is in the spin of the negative moments, and the conduction bottom in the other.", "At their nearest, the two edges' k-points lie 0.13 Å⁻¹ apart.", "The remaining notes are on the crystal's structure and ground state.", "The crystal lies 8 meV per atom above another structure of this formula, one from our own calculations in space group R-3.", "Its opposed Mn moments are equal, as in an antiferromagnet, and it counts as ferrimagnetic only because no symmetry relates their sites.", "In rougher runs, whose k-points may differ, another magnetic order lies only 2.6 meV per Mn above the one that is given, and has a gap in r²SCAN+U that is about 0.3 eV narrower."], "on_the_method": {"known_error": "We have no test on such salts of divalent manganese, and in our tests on ten ionic halides without moments, to which it gave 4 to 6 eV, HSE06 was 1.1 to 2.6 eV narrower than the measured band gap."}}, "run_times": {"this_property": ["HSE06 single point with band energies (39 atoms, 12 k-points, bands at 4 k-points, spin-polarised): 84 s on 32 vCPUs (AMD EPYC)."]}}